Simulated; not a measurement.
{"formula": "TlCu(CO3)(OH)", "space_group": "P6_3/m", "property": "refractive index and optical absorption", "method": {"name": "r²SCAN+rVV10 by independent particles, moved to HSE06's gap, without excitons, local fields, phonons or spin–orbit coupling", "program": "dft", "known_error": "We have no test on magnets, and in our tests on 54 other crystals with direct gaps over 1.2 eV, it missed the refractive index measured below the gap by 3% on average."}, "notes": ["The onsets share the error of HSE06's gap. In our tests on nine magnetic oxides of copper, HSE06's gap was always wider than the measured one, by 1.4 eV on average.", "The remaining notes are on the crystal's structure and ground state.", "r²SCAN binds monovalent Cu in oxides too weakly against divalent Cu and the metal, by about 0.1 eV for each Cu atom in our test against measurement. So it makes Cu₂O unstable against CuO and Cu, though the real one is stable.", "Without a U, the gap in r²SCAN+rVV10 of a compound with moments on an open d shell can be several times too narrow.", "r²SCAN+rVV10 can choose the wrong magnetic order, or give one to a crystal that really has none."], "caution": "Some of these results are doubtful; see the notes after them.", "values": {"refractive_index_at_long_wavelengths": 1.83, "electronic_permittivity": 3.35, "refractive_index_at_589_nm": 1.87, "refractive_index_at_589_nm_by_polarisation": {"across c": 1.84, "along c": 1.91}, "birefringence_at_long_wavelengths": 0.058, "birefringence_at_589_nm": 0.062, "abbe_number": 33, "onset_of_direct_absorption_at_1_per_μm_eV": 4.31, "onset_above_band_gap_eV": 0.4, "onset_of_direct_absorption_at_10_per_μm_eV": 4.57, "direct_absorption_at_589_nm_per_μm": 0, "efficiency_of_an_ideal_solar_cell_0.5_μm_thick_by_direct_absorption_percent": 0.0}, "structure": {"cell": {"a": 10.808, "c": 6.025}, "sites": [["Tl", "6h", 0.1319, 0.2789, 0.25], ["Cu", "6g", 0.5, 0, 0], ["H", "6h", 0.1972, 0.5989, 0.25], ["C", "6h", 0.4296, 0.1948, 0.25], ["O", "6h", 0.1125, 0.5057, 0.25], ["O", "6h", 0.3892, 0.2866, 0.25], ["O", "12i", 0.147, 0.6986, 0.5631]], "relaxed_in": "r²SCAN+rVV10", "starting_structure": "a calculated one from the Materials Project"}, "ground_state": {"method": "r²SCAN+rVV10", "program": "dft", "energy_above_hull_meV_per_atom": 14, "magnetic_order": "ferromagnetic", "kind_of_order_is_decided_in_this_method": false}, "notes_on_the_results": {"notes": ["Every transition is moved up by 2.63 eV, which makes the least direct gap 4.29 eV, as in HSE06. The band gap in HSE06 is 3.91 eV, and without a phonon or the flip of a spin nothing is absorbed between the two.", "The transition across r²SCAN+rVV10's least direct gap, at K, is weak: its Kane energy 2|p|²/m is 0.03 eV, as a mean over polarisations (0.00 across c and 0.08 along c). That is summed over the 3 transitions within about 0.03 eV of the lowest. No transition at that point up to 3.0 eV higher has a mean Kane energy of 1 eV.", "The polarisations' onsets lie close together: their spread, from where one reaches 1 per μm to where all do, is 0.06 eV.", "Up to 11 eV, the mean ε₂, smoothed by 0.1 eV, has 5 peaks, of which the lowest in energy and the most prominent are 1.1 at 4.7 eV, 1.4 at 5.9 eV, 3.7 at 7.4 eV and 3.9 at 8.8 eV.", "The shift exceeds the gap that it corrects, so the strength of the absorption near the edge is uncertain. Where that absorption is strong, the index is uncertain too, even at long wavelengths. In a magnet one shift for all transitions is crude, and those within an ion's own shell, which colour many such crystals, are missing. If p, d or f levels of Tl form a band edge, spin–orbit coupling mixes them, which can brighten a weak or forbidden transition, though not one that parity forbids.", "The remaining notes are on the crystal's structure and ground state.", "The magnetic order is undecided, since the lowest states are too close to rank with confidence."]}, "run_times": {"this_property": ["HSE06 single point with band energies (48 atoms, 16 k-points, bands at 3 k-points, spin-polarised): 81 s on 32 vCPUs (AMD EPYC).", "r²SCAN+rVV10 single point with independent-particle optics (48 atoms, 96 k-points, 321 bands, k·p interpolation between the k-points, spin-polarised): 2.0 min on 16 vCPUs (AMD EPYC).", "r²SCAN+rVV10 single point with independent-particle optics (48 atoms, 96 k-points, 1 k-point for the optics, 66 empty bands, spin-polarised): 2.0 min on 16 vCPUs (AMD EPYC).", "Together these used 1.8 vCPU-hours."]}}